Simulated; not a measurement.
{"formula": "Li4Ca3Cr2N6", "space_group": "C2/m", "property": "altermagnetism and spin splitting", "method": {"name": "r²SCAN", "program": "dft", "known_error": "Its classing of a given order agreed with a second analysis for all 137 antiferromagnets in our tests, so it is as sure as the calculated order and structure."}, "notes": ["The remaining notes are on the crystal's structure and ground state.", "r²SCAN can give a metal moments that are too large, or that the real one lacks, and can choose the wrong order.", "r²SCAN puts the magnetic metals Cr, Fe and Co too low in energy beside many of their compounds, so this crystal's energy above the hull may be too high."], "caution": "The crystal's structure or ground state is in some doubt; see the notes after the results.", "values": {"is_altermagnet": false, "largest_spin_moment_within_a_sphere_μB": 0.99}, "structure": {"cell": {"a": 5.851, "b": 9.787, "c": 6.029, "beta": 90.48}, "sites": [["Li", "8j", 0.1388, 0.3282, 0.8724], ["Ca", "2a", 0, 0, 0], ["Ca", "4h", 0, 0.1768, 0.5], ["Cr", "4i", 0.3878, 0, 0.6631], ["N", "4i", 0.2857, 0, 0.355], ["N", "8j", 0.217, 0.3488, 0.2069]], "relaxed_in": "r²SCAN", "starting_structure": "a calculated one from the Open Quantum Materials Database"}, "ground_state": {"method": "r²SCAN", "program": "dft", "energy_above_hull_meV_per_atom": 3, "magnetic_order": "antiferromagnetic"}, "notes_on_the_results": {"notes": ["In the calculated order, spins are opposed in all of the Cr–Cr pairs at 2.37 Å. The real crystal's pattern can be another.", "It isn't an altermagnet, since an inversion takes one spin's atoms to the other's, which makes the two spins' bands the same at every k-point. None of the orders that were searched is one.", "The remaining notes are on the crystal's structure and ground state.", "The ground state's bands, in r²SCAN, touch or overlap only slightly, and that functional can close a real gap."]}}